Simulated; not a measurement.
{"material": "A free film of cubic (Fm-3m) ZrO2 with (111) faces, 5 layers of cations thick, at its crystal's own lattice, with 1 × (HF taken up) on each face of the cell", "series": ["A free film of cubic (Fm-3m) ZrO2 with (111) faces, 5 layers of cations thick, at its crystal's own lattice, with both faces ended alike. What changes is the ending.", "A free film of ZrO2 with faces that come from the fluorite cube's {111}, 5 layers of cations thick, at its crystal's own lattice, with 1 × (HF taken up) on each face of the cell. What changes is the phase and its face.", "A free film of a compound in the phase cubic (Fm-3m) with (111) faces, 5 layers of cations thick, at its crystal's own lattice, with 1 × (HF taken up) on each face of the cell. What changes is the compound."], "method": "Plane-wave PAW DFT in VASP 6.6.1, with static nuclei and a 600 eV cutoff, on a neutral periodic film of Zr20O40F2H2 with 14 Å of vacuum and a dipole correction. It was cut from the crystal's r²SCAN+rVV10 structure (indexed on a cell of 5.080, 5.080 and 5.080 Å at 90.0°, 90.0° and 90.0°), with a face of 7.184 × 7.184 Å at 60.0°. Energies are on a 1×2 k-mesh that is shifted off Γ. Levels are on a 2×2 one with Γ, which can miss a band's edge, and so are HSE06's energies, as differences from r²SCAN+rVV10's. One-shot HSE06 is HSE06's energy and levels on r²SCAN+rVV10's orbitals, without self-consistency. There is no vibrational energy, substrate or electrode. The learned potential PET-MAD, with an electrostatic term of ours, relaxed 423 arrangements of a face on 1 cut of the crystal, with the inside held, and then 96 whole films. With its steps, r²SCAN+rVV10 relaxed 3 structures, and this is the lowest. The others ended +0.00 and +0.00 eV from it. One that only DFT keeps may have little or no barrier against leaving its phase. No larger cell was searched, and no other phase unless the film fell into it. Every atom was free, with no symmetry. The other functionals' values are single points on that structure and on its crystal's. By our own marks, a film keeps its phase if at most a twentieth of its middle layers' bonds break, as few are new, and as vectors they lie within 0.11 Å of the crystal's on average. A bond that moves by over 1.2 Å counts as broken.", "known_errors": ["We have no measured energy for this sort of ending.", "The crystals' ionisation energies in HSE06, one-shot or self-consistent, against 9 from photoemission on oxides and GaN: 7% off on average (our mark is 10%), and 3 are too large in size; the changes between them are 71% off (mark 50%), and 24 of 27 go the right way. This missed our marks.", "A search with twice the effort, from another seed, found a lower form, by over 0.02 J/m², in 3 of 34 films with an ending or moved ions that keep their phase. The largest gain was 0.09 J/m², or 8% of their mean surface energy.", "The records give the forms so found, but a film with no such start may have missed as much.", "With hydrogen on the faces, the levels depend on which of several nearly tied arrangements is lowest. In 33 of our first 94 watered films with several forms, those within 0.1 eV of each other differed by over 0.5 eV in the vacuum's step, and by up to 1.9 eV, or 30% of an ionisation energy.", "In PBEsol, Quantum ESPRESSO's energies for each area differ from VASP's by 1.1% on average, in 82 of our bare films.", "On average over the 319 of our bare ZrO2 films that had both, one-shot HSE06 differs from self-consistent HSE06 by 0.2% in the energy for each area, +0.05 eV (+0.6%) in the ionisation energy and +0.12 eV (+2.4%) in the gap."], "doubts": ["Some of these results are doubtful; see the notes after them."], "thickness_at_the_crystal's_density_nm": 1.47, "r²SCAN+rVV10_phase": "Of the 64 bonds that its middle has as cut, it has broken 0, and it has made 0 new. As vectors they lie 0.25 Å from the crystal's. The coordination there is 6.9. So it has left its phase, as it was cut. Of the compound's crystals that we calculated, each turned and strained to fit, the nearest to its middle is tetragonal (P4₂/nmc), with the atoms a root-mean-square 0.06 Å off, and the next is cubic P-43m (the rhombohedral R3m phase before any strain), at 0.14 Å.", "energies": {"about": "The film's energy over that of its crystal and the gases, for the area of its two faces, so it's their mean. The cell takes up 2 HF, as free molecules at 0 K.", "excess_energy_J_per_m2": {"r²SCAN+rVV10": 0.333, "r²SCAN": 0.102, "PBEsol": 0.169, "LDA": 0.363, "one-shot HSE06": 0.08, "spread_as_percent_of_the_main_value": 85}, "the_compound's_usual_phase": "monoclinic (P2₁/c)", "the_film's_energy_over_that_phase's_crystal_and_the_gases_meV_per_cation": {"r²SCAN+rVV10": 231.0, "r²SCAN": 196.0, "PBEsol": 190.4, "LDA": 196.3, "one-shot HSE06": 196.6}, "its_own_crystal's_part_of_that_meV_per_cation": {"r²SCAN+rVV10": 138.1, "r²SCAN": 167.6, "PBEsol": 143.3, "LDA": 94.9, "one-shot HSE06": 174.4}, "coverage": "2.24 × (HF taken up) per nm²", "energy_of_the_change_from_the_bare_film_eV": {"for": "each (HF taken up)", "r²SCAN+rVV10": -2.622, "r²SCAN": -2.61, "PBEsol": -2.377, "LDA": -2.51, "one-shot HSE06": -2.474, "methods_agree_on_the_sign": "yes"}}, "r²SCAN+rVV10_stress": {"about": "The film's stress beyond its crystal's, as the mean of its two faces. It's positive where a face would shrink, and x is along the cell's first axis.", "excess_stress_N_per_m": {"xx": 2.25, "yy": 2.71, "xy": 0.4}}, "levels_eV": {"the_top's_vacuum_over_the_bottom's": {"r²SCAN+rVV10": 0.0, "r²SCAN": 0.0, "PBEsol": 0.0, "LDA": 0.0}, "about_the_edges": "Against the vacuum beside each face. The film's own edges are its last filled and first empty levels, wherever in the film they lie.", "the_film's_own_edges": {"r²SCAN+rVV10": {"top": {"ionisation_energy": 7.52, "electron_affinity": 2.95}, "bottom": {"ionisation_energy": 7.52, "electron_affinity": 2.95}, "gap": 4.58}, "one-shot HSE06": {"top": {"ionisation_energy": 8.26, "electron_affinity": 2.46}, "bottom": {"ionisation_energy": 8.26, "electron_affinity": 2.46}, "gap": 5.81}}}, "r²SCAN+rVV10_structure": {"about": "Coordinations are Hoppe's effective ones, with their weighted bond lengths. An anion's charge is Bader's, with its hydrogens'. A face's anions are those down to 1.2 Å under its outer layer of cations.", "space_group_within_0.05_A": "P-1", "its_cut_leaves_two_like_faces": true, "the_crystal": {"coordination": 8.0, "bond_A": 2.2, "bader_charge_e": 2.72, "anions": ["8 O on 4 cations at 2.20 Å, -1.36 e"]}, "layers_of_cations_from_the_top": {"coordination": [6.0, 6.8, 6.9, 6.8, 6.0], "bond_A": [2.136, 2.158, 2.162, 2.158, 2.136], "bader_charge_e": [2.68, 2.69, 2.69, 2.69, 2.68]}, "spacings_between_them_A": [2.993, 2.987, 2.987, 2.993], "their_changes_from_the_crystal's_percent": [2.1, 1.9, 1.9, 2.1], "each_face's_anions_and_any_foreign_ones_inside": {"top": ["1 F on 1 cation at 1.93 Å, -0.71 e", "3 O on 3 cations at 2.17 Å, -1.33 e", "4 O on 4 cations at 2.23 Å, -1.35 e", "1 OH on 2 cations at 2.31 Å, -0.72 e"], "bottom": ["1 F on 1 cation at 1.93 Å, -0.71 e", "3 O on 3 cations at 2.17 Å, -1.33 e", "4 O on 4 cations at 2.23 Å, -1.35 e", "1 OH on 2 cations at 2.31 Å, -0.72 e"]}, "cell_A": [[7.184, 0.0, 0.0], [3.592, 6.221, 0.0], [0.0, 0.0, 30.4]], "fractional_positions": {"F": "0.5186 0.4771 0.7690; 0.3130 0.8585 0.2310", "H": "0.7145 0.1233 0.7635; 0.1166 0.2134 0.2365", "O": "0.7274 0.0940 0.7324; 0.7132 0.6622 0.7205; 0.1539 0.6681 0.7177; 0.1729 0.1669 0.7165; 0.3699 0.8028 0.6761; 0.4046 0.3082 0.6750; 0.8085 0.3222 0.6705; 0.8250 0.8616 0.6646; 0.0377 0.4721 0.6298; 0.0477 0.9890 0.6251; 0.4748 0.0057 0.6214; 0.4906 0.5088 0.6130; 0.7002 0.1434 0.5795; 0.7101 0.6508 0.5768; 0.1414 0.6732 0.5699; 0.1447 0.1879 0.5688; 0.3636 0.8149 0.5293; 0.3693 0.3212 0.5288; 0.7996 0.3475 0.5212; 0.8076 0.8498 0.5189; 0.0240 0.4861 0.4811; 0.0321 0.9883 0.4788; 0.4624 0.0146 0.4712; 0.4680 0.5211 0.4708; 0.6868 0.1481 0.4313; 0.6902 0.6626 0.4301; 0.1215 0.6851 0.4232; 0.1314 0.1925 0.4205; 0.3410 0.8271 0.3870; 0.3569 0.3301 0.3787; 0.7838 0.3468 0.3750; 0.7939 0.8639 0.3702; 0.0065 0.4743 0.3355; 0.0230 0.0137 0.3295; 0.4270 0.0277 0.3250; 0.4616 0.5332 0.3240; 0.6586 0.1692 0.2835; 0.6776 0.6678 0.2823; 0.1183 0.6737 0.2795; 0.1042 0.2418 0.2677", "Zr": "0.5132 0.4993 0.7056; 0.0175 0.4918 0.6967; 0.0288 0.9840 0.6926; 0.5185 0.9836 0.6921; 0.8373 0.3290 0.6005; 0.3461 0.3285 0.5985; 0.8428 0.8292 0.5977; 0.3476 0.8226 0.5964; 0.1645 0.1691 0.5014; 0.1627 0.6697 0.5003; 0.6689 0.6663 0.4997; 0.6671 0.1669 0.4986; 0.4840 0.5132 0.4036; 0.9888 0.5066 0.4023; 0.4856 0.0073 0.4016; 0.9944 0.0068 0.3995; 0.3130 0.3524 0.3079; 0.8027 0.3520 0.3075; 0.8138 0.8444 0.3033; 0.3183 0.8366 0.2944"}}, "notes_on_the_results": {"doubts": ["This film has left the phase that it was cut from, so its values are those of what it became, and its energy for each area isn't that phase's surface energy. ", "The bare film keeps this phase only while its symmetry is held, and the ending's energy counts from that held film."]}, "run_times": ["a crystal's r²SCAN+rVV10 relaxation in VASP, with steps from PET-MAD, 2 runs (12 atoms): 330 to 446 s each on 8 vCPUs (Intel Xeon).", "a search of the faces with the learned potential PET-MAD, 5 runs (60 to 64 atoms): 428 to 554 s each on 16 vCPUs (AMD EPYC, Intel Xeon).", "a film's r²SCAN+rVV10 relaxation in VASP, with steps from PET-MAD, 8 runs (60 to 64 atoms): 541 to 2,723 s each on 16 vCPUs (AMD EPYC, Intel Xeon).", "relaxations with the learned potential PET-MAD, 3 runs (60 to 64 atoms): 46 to 90 s each on 8 vCPUs (AMD EPYC, Intel Xeon).", "a film's single points in VASP, in r²SCAN+rVV10, r²SCAN, PBEsol and the LDA, with Bader's charges by critic2, 2 runs (60 to 64 atoms): 847 to 1,615 s each on 16 vCPUs (Intel Xeon).", "a film's one-shot HSE06 single point in VASP, after one in r²SCAN+rVV10, 2 runs (60 to 64 atoms): 1,046 to 2,172 s each on 16 vCPUs (AMD EPYC).", "a crystal's single points in VASP, in r²SCAN+rVV10, r²SCAN, PBEsol and the LDA, with Bader's charges by critic2, 2 runs (12 atoms): 271 to 314 s each on 8 vCPUs (AMD EPYC).", "a crystal's one-shot HSE06 single point in VASP, after one in r²SCAN+rVV10, 3 runs (12 atoms): 185 to 311 s each on 8 vCPUs (AMD EPYC).", "a crystal's r²SCAN+rVV10 relaxation in VASP, with steps from PET-MAD, 10 runs (12 to 24 atoms): 274 to 1,537 s each on 16 vCPUs (AMD EPYC, Intel Xeon).", "a crystal's single points in VASP, in r²SCAN+rVV10, r²SCAN, PBEsol and the LDA, with Bader's charges by critic2 (12 atoms): 179 s on 16 vCPUs (AMD EPYC).", "a molecule's r²SCAN+rVV10 relaxation in VASP, and its single points in the other functionals (2 atoms): 496 s on 16 vCPUs (AMD EPYC)."]}